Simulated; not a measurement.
{"formula": "Sc4Rh2Ag", "space_group": "R-3m", "property": "electric field gradients and quadrupole couplings", "method": {"name": "r²SCAN", "program": "dft", "known_error": "In our tests on 74 crystals, 83 quadrupole couplings of various elements lay typically 10% from the measured ones, and within 25% four times in five, though small ones can be far off."}, "notes": ["The gradients are for atoms at rest. Vzz is the tensor's principal value of largest size. A coupling is the size of eQVzz/h, for the isotope's tabulated quadrupole moment Q (Stone, IAEA, INDC(NDS)-0833, 2021). A site's number counts its element's sites in the structure's order."], "caution": "Some of these results are doubtful; see the notes after them.", "values": {"sites": {"Sc1": {"Vzz_1e21_V_per_m2": -2.88, "asymmetry": 0.0, "Vzz_axis": "along c (along its bonds to Ag and Rh)", "isotope": "45Sc", "quadrupole_coupling_size_MHz": 15.3, "highest_NQR_line_MHz": 3.28}, "Sc2": {"Vzz_1e21_V_per_m2": 2.5, "asymmetry": 0.0, "Vzz_axis": "along c (towards a neighbouring Rh)", "isotope": "45Sc", "quadrupole_coupling_size_MHz": 13.3, "highest_NQR_line_MHz": 2.85}, "Rh": {"Vzz_1e21_V_per_m2": 0.9, "asymmetry": 0.0}, "Ag": {"Vzz_1e21_V_per_m2": -0.46, "asymmetry": 0.0}}}, "structure": {"cell": {"a": 4.607, "c": 22.152}, "sites": [["Sc", "6c", 0, 0, 0.1302], ["Sc", "6c", 0, 0, 0.3818], ["Rh", "6c", 0, 0, 0.2525], ["Ag", "3a", 0, 0, 0]], "relaxed_in": "r²SCAN", "starting_structure": "a calculated one from the Alexandria database"}, "ground_state": {"method": "r²SCAN", "program": "dft", "energy_above_hull_meV_per_atom": 57, "magnetic_order": "none"}, "notes_on_the_results": {"notes": ["At Rh and Ag, a coarser mesh of k-points may change the gradient by up to a quarter, or by 0.04 × 10²¹ V/m² where it is small."]}, "run_times": {"this_property": ["r²SCAN single point with electric field gradients (7 atoms, 2,916 k-points): 13 s on 16 vCPUs (AMD EPYC).", "r²SCAN single point with electric field gradients (7 atoms, 1,372 k-points): 23 s on 4 vCPUs (AMD EPYC).", "Together these used 5.0 vCPU-minutes."]}}